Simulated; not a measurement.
{"formula": "CaI2", "space_group": "P-3m1", "property": "an insulator's band gap by Slater's half-occupation idea, a semilocal stand-in for GW", "method": {"name": "the DFT-1/2 method, starting from the crystal as relaxed in r²SCAN+rVV10", "program": "VASP 6.6.1; Quantum ESPRESSO 7.5 for the free atoms' tabulated potentials", "run_in": "PBEsol-1/2", "in_general": "Ferreira, Marques and Teles's method (2008) adds to PBEsol the change in an atom's potential on losing half an electron, cut off to give the widest gap. It is self-consistent, without spin–orbit coupling. Against Tran and Blaha's measured gaps (2017), ours average 0.3 eV too wide for 32 semiconductors (at worst 1.0), and too narrow for five wide-gap oxides (0.5), seven wide-gap halides (1.0), and copper(I) oxide and halides (0.9). Quantum ESPRESSO's atomic code gives that change in the potential, and VASP the levels. Our own scripts trim the change, add it to the PAW data, choose the shells and radii, and find the band edges.", "caveats": ["Its base functional and its rule for d shells were kept here partly because the alternatives overshot measured gaps further, and this crystal may have been among those compared."]}, "structure": {"cell": {"a": 4.468, "c": 6.973}, "sites": [["Ca", "1a", 0, 0, 0], ["I", "2d", "1/3", "2/3", 0.2541]], "relaxed_in": "r²SCAN+rVV10", "starting_structure": "a calculated one from the Materials Project"}, "values": {"band_gap_in_PBEsol-1/2_in_eV": 5.07, "excess_of_the_least_direct_gap_over_the_band_gap_in_PBEsol-1/2_in_eV": 0.62}, "notes_on_the_results": {"notes": ["Band gap in PBEsol-1/2, by VASP, on the structure that r²SCAN+rVV10 gave: 5.07 eV, indirect, from Γ to M. The least direct gap is 5.69 eV, at a point near k = (0, 0.38, 0.23). Here k is in the reciprocal axes of the conventional cell.", "In plain PBEsol, the valence top's projection on the atoms' orbitals is 99% I p. Half an electron was taken from I 5p.", "The radius was scanned on a coarser k-mesh, where plain PBEsol gives a gap of 3.39 eV. With I 5p's potential cut off at 2.02, 2.37 and 2.77 Å, the gap is 4.99, 5.05 and 4.58 eV, so 2.23 Å was taken, at the peak of a curve through those.", "With the correction, the projection is 99% I p at the valence top, and 78% Ca d and 14% I d at the conduction bottom.", "Band gap in r²SCAN+rVV10 itself, by our DFT code in the ground state: 3.90 eV, indirect, from Γ to M."]}, "run_times": {"this_calculation": ["VASP, PBEsol-1/2 ground state and band-edge search, with the coarser runs that choose the correction (3 atoms, 100 k-points): 45 s on 16 vCPUs (AMD EPYC)."]}}